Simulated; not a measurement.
{"formula": "Ca2AgSb2", "space_group": "C2/m", "property": "Bader charges", "method": {"name": "r²SCAN+rVV10, with Bader's analysis of the density", "program": "our DFT code", "known_error": "In our tests on over 100 crystals, our DFT code's and VASP's mean charges of an element differed by 0.01 e in the median, and by about 0.3 e at most, in perchlorates, where our DFT code's match a calculation with all the electrons."}, "notes": ["Sites are numbered by element in the order of the structure's list, and are given only where an element's atoms differ by 0.05 e or more.", "A Bader charge is not an oxidation state: in a salt it's usually smaller, and in an alloy it also counts how the atoms share the space.", "Our own script averages the atoms' charges, and gives any maximum of the density on a bond between two like atoms of a non-metal or metalloid to those atoms.", "Electrons between the atoms, as in an electride, count as an atom's unless the density has a maximum there.", "The values leave out spin–orbit coupling."], "values": {"mean_charges_e": {"Ca": 1.4, "Ag": -0.41, "Sb": -1.19}, "charges_of_unlike_sites_e": {"Sb1": -1.04, "Sb2": -1.34}, "mean_basin_volumes_Å3": {"Ca": 15.3, "Ag": 24.4, "Sb": 40.0}}, "structure": {"cell": {"a": 11.814, "b": 4.581, "c": 10.951, "beta": 114.44}, "sites": [["Ca", "4i", 0.0157, 0, 0.3472], ["Ca", "4i", 0.1725, 0, 0.1014], ["Ag", "4i", 0.3063, 0, 0.6621], ["Sb", "4i", 0.3376, 0, 0.4054], ["Sb", "4i", 0.4563, 0, 0.1164]], "relaxed_in": "r²SCAN+rVV10", "starting_structure": "a calculated one from the Alexandria database"}, "ground_state": {"method": "r²SCAN+rVV10", "program": "our DFT code", "energy_above_hull_meV_per_atom": 100, "magnetic_order": "none"}, "run_times": {"this_property": ["Our DFT code, r²SCAN+rVV10 single point with Bader charges (10 atoms, 384 k-points): 36 s on 16 vCPUs (Intel Xeon)."]}}